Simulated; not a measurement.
{"formula": "Sn(SeO3)2", "space_group": "R3", "property": "effective masses", "method": {"name": "r²SCAN+rVV10 without spin–orbit coupling or phonons, as the bare bands' conductivity masses, averaged over each edge's carriers at 300 K", "program": "The DFT code and BoltzTraP2 26.3.1", "known_error": "We have no test on bands as narrow as its holes', whose masses depend strongly on the functional, and whose real carriers often hop as small polarons, while in our tests the electrons' masses of 12 semiconductors were 8% off HSE06's."}, "notes": ["A carrier's mass is the harmonic mean over directions.", "The distance to the next band is the least at one k-point, among the states within 0.1 eV of the edge.", "Spin–orbit coupling on its heavy atoms can change the masses markedly.", "Coordinates of k are in the reciprocal axes of the conventional cell.", "The remaining notes are on the crystal's structure and ground state.", "The gap in r²SCAN+rVV10 is typically 20 to 30% too narrow, by our tests."], "caution": "The crystal's structure or ground state is in some doubt; see the notes after the results.", "structure": {"cell": {"a": 4.903, "c": 18.743}, "sites": [["Sn", "3a", 0, 0, 0], ["Se", "3a", 0, 0, 0.229], ["Se", "3a", 0, 0, 0.438], ["O", "9b", 0.0239, 0.3443, 0.0669], ["O", "9b", 0.0235, 0.679, 0.9334]], "relaxed_in": "r²SCAN+rVV10", "starting_structure": "a calculated one from the Alexandria database"}, "values": {"electron_mass_mₑ": 1.4, "electron_masses_by_direction_mₑ": {"in the ab plane": 1.5, "along c": 1.3}, "electron_density_of_states_mass_mₑ": 5.4, "effective_density_of_conduction_states_at_300_K_per_cm3": 3.1e+20, "conduction_bottom_at": "zone-boundary point k = (0.5, 0, 0.5)", "distance_to_the_next_conduction_band_eV": 1.51, "hole_mass_mₑ": 5.3, "hole_masses_by_direction_mₑ": {"in the ab plane": 7.7, "along c": 3.2}, "hole_density_of_states_mass_mₑ": 17, "effective_density_of_valence_states_at_300_K_per_cm3": 1.7e+21, "valence_top_at": "near k = (0.56, −0.29, 1.35)", "distance_to_the_next_valence_band_eV": 0.56}, "ground_state": {"method": "r²SCAN+rVV10", "program": "dft", "energy_above_hull_meV_per_atom": 62, "magnetic_order": "none"}, "notes_on_the_results": {"notes": ["The remaining notes are on the crystal's structure and ground state.", "The crystal lies 62 meV per atom above another structure of this formula, one from the Materials Project in space group P2_1/c."]}, "run_times": {"this_property": ["r²SCAN+rVV10 single point with band energies, 2 runs (9 atoms, 81 k-points): 6 s (bands at 2 k-points) and 15 s (bands at 86 k-points) on 4 vCPUs (Intel Xeon).", "r²SCAN+rVV10 single point with band energies, 4 runs (9 atoms, 81 k-points): from 11 s (bands at 268 k-points) to 14 s (bands at 283 k-points) on 16 vCPUs (AMD EPYC), summing to 49 s.", "BoltzTraP2, band interpolation and Boltzmann transport (9 atoms, 2 bands, 597 irreducible k-points): 6 s on 4 vCPUs (AMD EPYC).", "Together these used 15 vCPU-minutes."]}}